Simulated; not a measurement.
{"formula": "Sr2TaN3", "space_group": "Cmc2_1", "property": "refractive index and optical absorption", "method": {"name": "r²SCAN by independent particles, moved to HSE06's gap, without excitons, local fields, phonons or spin–orbit coupling", "program": "dft", "known_error": "In our tests on 54 crystals with direct gaps over 1.2 eV, it missed the refractive index measured below the gap by 3% on average, while Abbe numbers were about a quarter too high, and absorption near the edge was often only half the measured."}, "notes": ["The onsets share the error of HSE06's gap. In our tests on 150 semiconductors to which it gave 1 to 4 eV, HSE06 missed the measured gap by 0.3 eV on average, and was up to about 1 eV too narrow in ionic ones.", "The remaining notes are on the crystal's structure and ground state.", "The gap in r²SCAN is typically 20 to 30% too narrow, by our tests."], "values": {"refractive_index_at_long_wavelengths": 2.22, "electronic_permittivity": 4.92, "refractive_index_at_589_nm": 2.31, "refractive_index_at_589_nm_by_polarisation": {"along a": 2.36, "along b": 2.31, "along c": 2.27}, "birefringence_at_long_wavelengths": 0.075, "birefringence_at_589_nm": 0.086, "abbe_number": 17, "onset_of_direct_absorption_at_1_per_μm_eV": 3.76, "onset_above_band_gap_eV": 0.48, "onset_of_direct_absorption_at_10_per_μm_eV": 4.17, "direct_absorption_at_589_nm_per_μm": 0, "efficiency_of_an_ideal_solar_cell_0.5_μm_thick_by_direct_absorption_percent": 0.5}, "structure": {"cell": {"a": 11.783, "b": 6.869, "c": 5.579}, "sites": [["Sr", "8b", 0.1612, 0.1703, 0], ["Ta", "4a", 0, 0.345, 0.4732], ["N", "4a", 0, 0.3933, 0.1271], ["N", "8b", 0.1366, 0.198, 0.5318]], "relaxed_in": "r²SCAN", "starting_structure": "a guess, made by putting other elements into another crystal's structure, and relaxing or resizing it with learned potentials"}, "ground_state": {"method": "r²SCAN", "program": "dft", "energy_above_hull_meV_per_atom": 0, "magnetic_order": "none"}, "notes_on_the_results": {"notes": ["Every transition is moved up by 0.63 eV, which makes the least direct gap 3.48 eV, as in HSE06. The band gap in HSE06 is 3.28 eV, and without phonons nothing is absorbed between the two.", "The transition across r²SCAN's least direct gap, at Γ, is forbidden or nearly so: its Kane energy 2|p|²/m is under 0.01 eV. The first transition at that point whose mean Kane energy is 1 eV or more lies 0.88 eV higher.", "Some polarisation reaches 1 per μm at 3.68 eV, and at 3.88 eV all of them do, a spread of 0.20 eV. By axis, it is first reached at 3.68 eV along a, 3.85 eV along b and 3.88 eV along c.", "Up to 10 eV, the mean ε₂, smoothed, has peaks of 6.9 at 5.5 eV and 5.9 at 7.7 eV."]}, "run_times": {"this_property": ["HSE06 single point (12 atoms, 48 k-points): 18 s on 16 vCPUs (AMD EPYC).", "r²SCAN single point with independent-particle optics, 2 runs (12 atoms, 80 k-points): 21 s (1 k-point for the optics, 52 empty bands) and 3.4 min (75 empty bands) on 4 vCPUs (AMD EPYC).", "Together these used 20 vCPU-minutes."]}}